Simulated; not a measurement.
{"formula": "Zr6CoRh5", "space_group": "Immm", "property": "altermagnetism and spin splitting", "method": {"name": "r²SCAN", "program": "dft", "known_error": "Its classing of a given order agreed with a second analysis for all 137 antiferromagnets in our tests, so it is as sure as the calculated order and structure."}, "notes": ["The remaining notes are on the crystal's structure and ground state.", "r²SCAN puts the magnetic metals Cr, Fe and Co too low in energy beside many of their compounds, so one that has been made can seem unstable, most of all where that element is among its competing phases.", "r²SCAN can give a metal moments that are too large, or that the real one lacks, and can choose the wrong order."], "values": {"is_altermagnet": false, "largest_spin_moment_within_a_sphere_μB": 1.68}, "structure": {"cell": {"a": 4.623, "b": 6.51, "c": 13.992}, "sites": [["Zr", "4g", 0, 0.2492, 0], ["Zr", "8l", 0, 0.2502, 0.3351], ["Co", "2b", 0, 0.5, 0.5], ["Rh", "2c", 0.5, 0.5, 0], ["Rh", "4i", 0, 0, 0.1613], ["Rh", "4j", 0.5, 0, 0.3262]], "relaxed_in": "r²SCAN", "starting_structure": "a calculated one from the Alexandria database"}, "ground_state": {"method": "r²SCAN", "program": "dft", "energy_above_hull_meV_per_atom": 63, "magnetic_order": "antiferromagnetic"}, "notes_on_the_results": {"notes": ["In the calculated order, spins are parallel out to 7.98 Å, and opposed in all of the Co–Co pairs at 8.06 Å and in none at 9.25 Å. The real crystal's pattern can be another.", "It isn't an altermagnet, since a translation takes one spin's atoms to the other's, which makes the two spins' bands the same at every k-point. None of the orders that were searched is one."]}}